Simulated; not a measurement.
{"step": "NH3* + I* → NH2* + HI*", "face": "NbSi₂(10-12)", "about": "Part of a network of reactions for the thermal atomic layer deposition of NbSi2 on itself. The slab was cut from the crystal at rev-vdW-DF2's lattice (a = 4.810, c = 6.607 Å), and is 7.6 Å thick, with its lowest 52% of atoms held and Si outermost. In rev-vdW-DF2 it had the lowest surface energy, by only 1 to 3%, of 24 endings of 6 low-index faces that aren't polar, each in its smallest cell, at chemical potentials midway between those of the film's equilibria with its two neighbouring solids. In rev-vdW-DF2's tests of this slab with Cl, CO and an adatom, a finer k-mesh than the energies' moved an energy of adsorption by up to 0.006 eV (0.5%), a wider cell (where the site was the same) by 0.01 eV (1.0%), and more held layers by 0.03 eV (2.5%), where the percentages are of those energies' mean size.", "method": "Plane-wave PAW DFT in our DFT code. rev-vdW-DF2 made the structures and vibrations, from starts that learned potentials proposed, and r²SCAN+rVV10, optB88-vdW and RPBE are single points on those structures. optB88-vdW is close kin to rev-vdW-DF2, so their agreement shows little, and RPBE has no dispersion, so it binds large fragments too weakly. A star marks what is adsorbed. Each fragment is alone in its cell on a clean face, where a film that grows is crowded and rough. Energies are electronic, with no zero-point energy unless they say so. The slab is Nb27Si60, with its lowest 45 atoms held, in a cell of 1.53 nm² by 25 Å, with a dipole correction. Its k-mesh is 2×2 shifted for structures and 3×3 shifted for energies, which are extrapolated from a Gaussian smearing of 0.2 eV. Each energy had a search for lower electronic states. rev-vdW-DF2's also tested for a magnet, and the other methods have spin only where it found one. Wavenumbers are with the slab held still, so by the reduced mass the stretch of a bond to one of its atoms is too low, by up to about half where that atom is much the lighter. Reactants and products are each at their lowest found, and apart, from runs that aren't among those timed here. Atoms count as bonded within 1.22 times the sum of their covalent radii plus 0.1 Å, and hollows of different stacking aren't told apart.", "search": "The learned potential PET-MAD began 18 scans and 40 guesses with the bonds half made, and refined the lowest, which it also tried at 24 other places. Another learned potential climbed from 32 copies of the lowest tops. DFT tried 3 of the lowest paths, and a lower one may exist. Moves between sites and conformers are taken to be faster than the step. One calculator jumped between all these structures, which is the likely cause of any warning on its trajectory's energy.", "known_errors": ["Against 15 barriers of small molecules on Ru, Rh, Ir and NiAl, derived from measurements (three are those of functionals that match molecular beams, one of them RPBE), the mean absolute error was 0.41 eV (46% of the mean size) in rev-vdW-DF2, 0.50 (55%) in r²SCAN+rVV10, 0.35 (39%) in optB88-vdW and 0.16 (18%) in RPBE. On average rev-vdW-DF2 put the 7 from the gas 0.56 eV (77%) too low, the 5 splittings on the surface 0.29 eV (31%) too low and the 3 recombinations 0.28 eV (22%) too high. In rev-vdW-DF2, 29 differences between them of over 0.2 eV (0.87 on average) were 58% off, and 86% had the right sign. So rev-vdW-DF2 missed our pass mark (0.2 eV and 25%, with differences under 50% off and 85% right in sign). RPBE met it. Trends between faces are barely tested. No measured case had a halogen, a precursor or a large ligand, or was on Mo or a silicide.", "A random 162 steps were searched again on PET-MAD alone, about three times as hard and from another seed. In rev-vdW-DF2 its top was over 0.1 eV lower (about 14% of a typical barrier) in 24, and that much higher in 11. Only 10 of the lower ones were converged saddles that lead to the products, and those were at most 0.5 eV lower.", "As a test of the program alone, VASP made r²SCAN+rVV10 single points on the same structures for 1099 steps of smaller fragments without spin. Its barriers differed from our DFT code's by a mean 0.004 eV (0.6% of their mean size), and by at most 0.03."], "outcome": "The top is a saddle that was converged on DFT's forces, with a negative curvature along its mode. DFT relaxations from its two sides gave the structures before and after it. Those could stop at 0.05 eV/Å, so either may be a shelf and no true minimum.", "top_above_the_reactants_eV": {"rev-vdW-DF2": 1.37, "r²SCAN+rVV10": 1.39, "optB88-vdW": 1.38, "RPBE": 1.44, "range": "0.07 eV, 5% of their mean size (0.02 eV without RPBE)"}, "reaction_energy_eV": {"rev-vdW-DF2": 0.93, "r²SCAN+rVV10": 0.99, "optB88-vdW": 0.91, "RPBE": 0.98, "range": "0.08 eV, 8% of their mean size (0.08 eV without RPBE)", "signs": "agree"}, "rates": {"about": "By transition-state theory, at kT/h over the highest in free energy of the top and the two sides, with no tunnelling, diffusion or count of equivalent paths. Where two fragments meet, a constant is per site, and is to be multiplied by both coverages. The adsorbate's atoms vibrate harmonically on a rigid slab, with imaginary modes and those under 50 cm⁻¹ raised to that, which understates the entropy of what is loosely bound.", "°C": [200, 300, 400], "forward": {"rev-vdW-DF2_zero_point_change_to_the_top_eV": -0.2, "rev-vdW-DF2_prefactor_over_the_top_at_300_°C_per_s": "2.6e+12", "log10_rate_constant_per_s": {"rev-vdW-DF2": [-0.1, 2.1, 3.7], "r²SCAN+rVV10": [-0.2, 2.0, 3.6], "optB88-vdW": [-0.2, 2.0, 3.6], "RPBE": [-0.8, 1.5, 3.2], "range": [0.7, 0.6, 0.5], "range_without_RPBE": [0.1, 0.1, 0.1]}}, "backward": {"rev-vdW-DF2_zero_point_change_to_the_top_eV": -0.04, "rev-vdW-DF2_prefactor_over_the_top_at_300_°C_per_s": "3.1e+12", "log10_rate_constant_per_s": {"rev-vdW-DF2": [8.4, 9.1, 9.6], "r²SCAN+rVV10": [8.8, 9.5, 9.9], "optB88-vdW": [8.0, 8.8, 9.4], "RPBE": [8.1, 8.9, 9.4], "range": [0.8, 0.7, 0.5], "range_without_RPBE": [0.8, 0.7, 0.5]}}}, "in_rev-vdW-DF2": {"apart": {"NH3*": "N to 1 Nb", "I*": "I to 1 Nb and 1 Si", "HI*": "I to 1 Nb", "NH2*": "N to 1 Nb and 1 Si"}, "along_the_path": {"before": {"eV_against_the_top_on_the_structures_mesh": -1.1, "parting_N1–H4_Å": 1.03, "forming_H4–I5_Å": 2.88, "bonded": "N to 1 Si; I to 1 Nb and 1 Si"}, "top": {"eV_against_the_top_on_the_structures_mesh": 0.0, "parting_N1–H4_Å": 1.63, "forming_H4–I5_Å": 1.77, "bonded": "N to 1 Nb and 1 Si; I to 1 Nb"}, "after": {"eV_against_the_top_on_the_structures_mesh": -0.42, "parting_N1–H4_Å": 3.46, "forming_H4–I5_Å": 1.7, "bonded": "N to 1 Nb and 1 Si; I to 1 Nb"}}, "at_the_top": {"bonds_to_the_slab_Å": {"N1–Si(s)": [1.83], "N1–Nb(s)": [2.68], "I5–Nb(s)": [3.05]}, "own_bonds_Å": {"N1–H2": 1.02, "N1–H3": 1.03, "H4–I5": 1.77}, "bader_charge_e": -0.65, "bader_charges_e": {"N1": -1.42, "H2": 0.4, "H3": 0.39, "H4": 0.14, "I5": -0.16}, "work_function_eV": {"clean": 4.98, "with_it": 4.43}, "d_band_centre_of_the_bonded_atoms_when_clean_eV": 0.64, "largest_move_of_a_slab_atom_Å": 0.2, "wavenumbers_cm-1": "500i 30 57 82 165 425 486 583 623 716 879 1203 1470 3297 3431", "structure_Å": "N1 0.00 0.00 1.35; H2 -0.23 0.91 1.76; H3 0.91 -0.34 1.68; H4 -0.90 -1.07 2.20; I5 -1.97 -2.47 2.34; Nb(s) 1.54 0.64 -0.75; Si(s) -0.80 -0.58 -0.18; Nb(s) -1.70 -2.96 -0.66"}}, "run_times": ["a search for a fragment's poses with the learned potential PET-MAD (91 atoms): 166 s on 16 vCPUs (AMD EPYC).", "a search for a step's saddles with the learned potential PET-MAD (92 atoms): 1,293 s on 16 vCPUs (AMD EPYC).", "rev-vdW-DF2 search for a saddle and its ends in our DFT code, with the learned potential PET-MAD choosing the steps, 2 runs (92 atoms): 354 to 544 s each on 16 vCPUs (AMD EPYC).", "rev-vdW-DF2 relaxation of a slab in our DFT code (87 atoms): 33 s on 16 vCPUs (AMD EPYC).", "rev-vdW-DF2 single point on a slab in our DFT code, with a search for lower electronic states, 3 runs (87 to 92 atoms): 16 to 294 s each on 16 vCPUs (AMD EPYC, Intel Xeon).", "r²SCAN+rVV10 single point on a slab in our DFT code, with a search for lower electronic states, 2 runs (87 to 92 atoms): 89 to 417 s each on 16 vCPUs (AMD EPYC, Intel Xeon).", "optB88-vdW single point on a slab in our DFT code, with a search for lower electronic states, 2 runs (87 to 92 atoms): 48 to 89 s each on 16 vCPUs (AMD EPYC, Intel Xeon).", "RPBE single point on a slab in our DFT code, with a search for lower electronic states, 2 runs (87 to 92 atoms): 24 to 63 s each on 16 vCPUs (AMD EPYC, Intel Xeon).", "searches for saddles and their ends with a learned potential, and not DFT (92 atoms): 24 s on one shared H100.", "rev-vdW-DF2 force constants of an adsorbate by finite differences in our DFT code (92 atoms): 395 s on 16 vCPUs (AMD EPYC)."]}